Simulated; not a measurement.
{"formula": "Rb3V2Cl2F5", "space_group": "I4/mmm", "property": "effective masses", "method": {"name": "r²SCAN+U without spin–orbit coupling or phonons, as the bare bands' conductivity masses, averaged over each edge's carriers at 300 K", "program": "The DFT code and BoltzTraP2 26.3.1"}, "notes": ["A carrier's mass is the harmonic mean over directions.", "The distance to the next band is the least at one k-point, among the states within 0.1 eV of the edge.", "The masses are averaged over magnetic domains.", "The moments are held in their order, which a real crystal may have lost at 300 K. Another order, even of nearly the same energy, can halve or double a heavy mass.", "Values are capped at 50 mₑ. A heavier mass is only rough, and the interpolation's noise can make it far too light.", "These masses can depend strongly on the U, and with the same U two codes differed by a quarter in one of our tests. Real carriers in such a crystal may hop as small polarons, which are left out.", "The remaining notes are on the crystal's structure and ground state.", "In our tests on five chlorides and bromides, the gap in r²SCAN with a U was up to 1.5 eV too narrow. We have tested no fluoride, whose gap may be several eV too narrow.", "r²SCAN+U can choose the wrong magnetic order, or give one to a crystal that really has none."], "caution": "Some of these results are doubtful; see the notes after them.", "structure": {"cell": {"a": 4.317, "c": 24.092}, "sites": [["Rb", "2a", 0, 0, 0], ["Rb", "4e", 0, 0, 0.1689], ["V", "4e", 0, 0, 0.4141], ["Cl", "4e", 0, 0, 0.3097], ["F", "2b", 0, 0, 0.5], ["F", "8g", 0, 0.5, 0.0837]], "relaxed_in": "r²SCAN+U (U = 1 eV on V)", "starting_structure": "a calculated one from the Alexandria database"}, "values": {"electron_mass_mₑ": 2.3, "electron_masses_by_direction_mₑ": {"in the ab plane": 1.7, "along c": 8.9}, "electron_density_of_states_mass_mₑ": 2.2, "effective_density_of_conduction_states_at_300_K_per_cm3": 8.2e+19, "distance_to_the_next_conduction_band_of_its_spin_eV": 0.04, "hole_mass_mₑ": 47, "hole_masses_by_direction_mₑ": {"in the ab plane": 37, "along c": "over 50"}, "hole_density_of_states_mass_mₑ": 42, "effective_density_of_valence_states_at_300_K_per_cm3": 6.9e+21, "distance_to_the_next_valence_band_of_its_spin_eV": 0.0}, "ground_state": {"method": "r²SCAN+U", "program": "dft", "energy_above_hull_meV_per_atom": 28, "magnetic_order": "antiferromagnetic"}, "notes_on_the_results": {"notes": ["Holes: 36.7 mₑ in the ab plane and 110 along c, with a harmonic mean of 47.1. Their density-of-states mass, with all bands and valleys, is 42.4 mₑ. At the edge's own wavevector, the next band of its spin lies 0.02 eV lower. Among the states within 0.1 eV of the edge, that vertical distance falls to zero.", "The magnetic cell is twice as large as the crystal's primitive cell. That folds the bands, so the next band can be the same one, brought from another wavevector."], "on_the_method": {"known_error": "We have no test on magnets or on bands as narrow as its holes', whose masses depend strongly on the functional and the U, and whose real carriers often hop as small polarons."}}, "run_times": {"this_property": ["r²SCAN+U single point with band energies, 5 runs (24 atoms, 100 k-points, spin-polarised): from 33 s (bands at 35 k-points) to 3.2 min (bands at 320 k-points) on 16 vCPUs, summing to 6.8 min.", "BoltzTraP2, band interpolation and Boltzmann transport (24 atoms, 22 bands, 434 irreducible k-points): 7 s on 4 vCPUs (AMD EPYC).", "Together these used 1.8 vCPU-hours."]}}